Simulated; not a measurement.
{"guest": "Mo", "face": "C49-TiSi₂(021)", "about": "Mo in place of Si, from the face inwards. That bears on whether it gathers at the face of a growing film of TiSi2, or is buried in it. The face was cut from the crystal with a = 3.54, b = 13.59, c = 3.57 Å, with Si outermost. By rev-vdW-DF2's static energies this ending would take up more Si even at the film's Si-poor limit, so the real face would probably be partly covered.", "method": "Plane-wave PAW DFT in VASP 6.6.1, with its usual datasets at 450 eV. rev-vdW-DF2 made the structures, from the proposals of the learned potential PET-MAD. RPBE, BEEF-vdW and r²SCAN+rVV10 are single points on those, with all lengths scaled to each one's own lattice. The face is an ideal one, in a small cell with no other defect, and energies are electronic unless they say otherwise. The slab is Ti24Si48, 11.8 Å thick with its lowest 24 atoms held, in a cell of 0.81 nm² by 25.3 Å. Its k-mesh is 2×2 shifted for structures and 4×4 shifted for energies, which are extrapolated from a Gaussian smearing of 0.2 eV, and have a dipole correction. The slab's runs have no spin, and each state was tested for a magnet from one start in rev-vdW-DF2. Against rev-vdW-DF2's, lengths are +0.8% in RPBE, -0.1% in BEEF-vdW, -0.4% in r²SCAN+rVV10. The guest is counted from solid Mo, and the atom that it replaces from solid Si, which needn't be in equilibrium with this compound.", "search": "One Si atom was replaced in each of 4 of its planes, which belong to 2 unlike sublattices. Energies are compared within each. At each site, PET-MAD relaxed 32 starts up to 1.5 Å off the site, and DFT the lowest one or two that stayed within 2.4 Å of it and left the other atoms on theirs. Any structure in which whole planes of the film had slid was set aside, even if lower, since these values are for the unfaulted film. The guest may be lower between the atoms, on top of the face, or where a neighbour has filled the site, none of which is sought here, and nor is any barrier.", "known_errors": ["Our check against measurements, mostly quoted ones, had only lone atoms in pure metals, with no halogen and only two on a lattice site. It added the interstitials' zero-point energies. For the deepest H's energy against the enthalpy of solution in the bulk, in 14 cases (H), rev-vdW-DF2 was off by a mean 0.11 eV (24% of their mean size), and by 21% in the changes between them, which met our mark. The first figure is 42% in RPBE, 52% in BEEF-vdW and 23% in r²SCAN+rVV10. For the face's state against the deepest, beside the enthalpy of segregation, in 15 cases (C, S, Si and H), rev-vdW-DF2 was off by a mean 0.29 eV (23% of their mean size), and by 56% in the changes between them, which missed our mark. The first figure is 25% in RPBE, 25% in BEEF-vdW and 30% in r²SCAN+rVV10. Those on a lattice site were off by 0.70 eV (50%) and 0.75 eV (79%), against measurements that we had marked beforehand as weak.", "In random samples, the differences between a case's states and tops moved by a mean 0.01 eV (1% of their mean size) and at most 0.10 eV, in 174 cases, with two more k-points each way in rev-vdW-DF2. Lone atoms' formation energies then moved by a mean 0.01 eV (1% of their mean size) and at most 0.14 eV, in 171 cases. The Bader charges' grid wasn't tested.", "Our DFT code, a second code with its own datasets, differed on the energies between states and tops by a mean 0.02 eV (1% of their mean size) and at most 0.14 eV, in 122 cases, and in r²SCAN+rVV10 by a mean 0.02 eV (1% of their mean size) and at most 0.15 eV, in 122 cases. It didn't repeat the formation energies.", "On lattice sites, a larger slab moved those differences in rev-vdW-DF2 by a mean 0.11 eV (13% of their mean size) and at most 0.53 eV, in 18 cases, and the formation energies by a mean 0.09 eV (5% of their mean size) and at most 0.59 eV, in 20 cases.", "Between the atoms, a larger slab moved those differences in rev-vdW-DF2 by a mean 0.08 eV (4% of their mean size) and at most 0.37 eV, in 9 cases, and the formation energies by a mean 0.05 eV (4% of their mean size) and at most 0.20 eV, in 9 cases.", "With three times the starts, on the same potential, 1 of 119 states and 1 of 15 tops were new or over 0.05 eV lower."], "sites": [{"site_under_the_outermost_atoms_Å": 0.0, "sublattice": "A", "the_guest_lies": "in the site", "formation_energy_eV": {"rev-vdW-DF2": 2.02, "RPBE": 1.86, "BEEF-vdW": 1.83, "r²SCAN+rVV10": 2.04, "range": "0.21 eV, 11% of their mean size", "signs": "agree"}, "energy_over_that_at_5.4_Å_eV": {"rev-vdW-DF2": 0.5, "RPBE": 0.44, "BEEF-vdW": 0.37, "r²SCAN+rVV10": 0.55, "range": "0.18 eV, 39% of their mean size", "signs": "agree"}, "in_rev-vdW-DF2": {"move_off_the_site_Å": 0.28, "height_over_the_clean_face's_outermost_atoms_Å": 0.11, "nearest_neighbours_Å": {"Si": [2.45], "Ti": [2.62, 2.63, 2.79, 2.79]}, "bader_charge_e": -0.33, "largest_move_of_a_film_atom_Å": 0.18, "it_and_its_neighbours_Å": "Mo 0.00 0.00 0.11; Si -0.38 0.26 -2.30; Ti 2.06 0.66 -1.38; Ti 0.11 -2.16 -1.38; Ti -0.59 2.47 -1.05; Ti -2.52 -0.32 -1.05"}}, {"site_under_the_outermost_atoms_Å": 0.3, "sublattice": "B", "the_guest_lies": "in the site", "formation_energy_eV": {"rev-vdW-DF2": 1.95, "RPBE": 1.73, "BEEF-vdW": 1.77, "r²SCAN+rVV10": 1.93, "range": "0.22 eV, 12% of their mean size", "signs": "agree"}, "energy_over_that_at_5.1_Å_eV": {"rev-vdW-DF2": -0.23, "RPBE": -0.33, "BEEF-vdW": -0.35, "r²SCAN+rVV10": -0.36, "range": "0.13 eV, 41% of their mean size", "signs": "agree"}, "in_rev-vdW-DF2": {"move_off_the_site_Å": 0.66, "height_over_the_clean_face's_outermost_atoms_Å": -0.37, "nearest_neighbours_Å": {"Ti": [2.54, 2.54], "Si": [2.6, 2.6, 2.62, 2.67]}, "bader_charge_e": -0.07, "largest_move_of_a_film_atom_Å": 0.27, "it_and_its_neighbours_Å": "Mo 0.00 0.00 -0.37; Ti -2.19 -0.85 -1.34; Ti 0.02 2.35 -1.34; Si 2.06 0.66 -1.81; Si 0.11 -2.16 -1.81; Si -2.11 1.46 0.12; Si -0.58 0.40 -2.95"}}, {"site_under_the_outermost_atoms_Å": 5.1, "sublattice": "B", "the_guest_lies": "in the site", "formation_energy_eV": {"rev-vdW-DF2": 2.17, "RPBE": 2.06, "BEEF-vdW": 2.12, "r²SCAN+rVV10": 2.29, "range": "0.23 eV, 11% of their mean size", "signs": "agree"}, "in_rev-vdW-DF2": {"move_off_the_site_Å": 0.13, "height_over_the_clean_face's_outermost_atoms_Å": -4.97, "nearest_neighbours_Å": {"Si": [2.55, 2.55, 2.59, 2.59, 2.8, 2.94, 3.11, 3.11], "Ti": [2.65, 2.65, 2.74, 2.84]}, "bader_charge_e": -0.08, "largest_move_of_a_film_atom_Å": 0.29, "it_and_its_neighbours_Å": "Mo 0.00 0.00 -4.97; Si -1.81 -0.94 -3.44; Si 0.24 2.03 -3.44; Si -0.38 -1.91 -6.69; Si 1.65 1.03 -6.68; Ti 0.29 -2.52 -4.19; Ti 2.46 0.62 -4.19; Ti -2.20 1.52 -4.38; Si 1.03 -0.71 -2.46; Ti -0.77 0.54 -7.65; Si 2.38 -1.65 -5.48; Si -2.83 -0.13 -6.26; Si -0.87 2.69 -6.26"}}, {"site_under_the_outermost_atoms_Å": 5.4, "sublattice": "A", "the_guest_lies": "in the site", "formation_energy_eV": {"rev-vdW-DF2": 1.52, "RPBE": 1.41, "BEEF-vdW": 1.46, "r²SCAN+rVV10": 1.49, "range": "0.11 eV, 7% of their mean size", "signs": "agree"}, "in_rev-vdW-DF2": {"move_off_the_site_Å": 0.6, "height_over_the_clean_face's_outermost_atoms_Å": -5.68, "nearest_neighbours_Å": {"Si": [2.6, 2.6, 2.7, 2.7, 2.72, 2.77], "Ti": [2.62, 2.62, 2.63, 2.63]}, "bader_charge_e": -0.16, "largest_move_of_a_film_atom_Å": 0.31, "it_and_its_neighbours_Å": "Mo 0.00 0.00 -5.68; Si 2.07 -1.43 -6.31; Si 0.78 -0.54 -3.26; Ti 1.74 1.03 -7.35; Ti -0.35 -1.99 -7.35; Ti 0.29 2.04 -4.05; Ti -1.81 -1.00 -4.05; Si -0.45 2.49 -6.65; Si -2.48 -0.46 -6.65; Si -2.17 1.50 -5.03; Si -0.79 0.55 -8.28"}}], "doubts": ["Some of these results are doubtful; see the notes after them."], "notes_on_the_results": {"doubts": ["The state at 0.0 Å isn't the lowest that was found. A structure with the guest over 2.4 Å from the site lies 0.47 eV lower, in rev-vdW-DF2 on the structures' mesh, and such structures weren't sought for themselves."]}, "run_times": ["rev-vdW-DF2 single points on a crystal at several volumes in VASP, 3 runs (1 to 6 atoms): 353 to 1,139 s each on 16 vCPUs (AMD EPYC).", "RPBE single points on a crystal at several volumes in VASP, 3 runs (1 to 6 atoms): 23 to 303 s each on 16 vCPUs (AMD EPYC, Intel Xeon).", "BEEF-vdW single points on a crystal at several volumes in VASP, 3 runs (1 to 6 atoms): 395 to 1,017 s each on 16 vCPUs (AMD EPYC).", "r²SCAN+rVV10 single points on a crystal at several volumes in VASP, 3 runs (1 to 6 atoms): 94 to 1,072 s each on 16 vCPUs (AMD EPYC).", "a search with the learned potential PET-MAD, 5 runs (72 atoms): 45 to 75 s each on 16 vCPUs (AMD EPYC, Intel Xeon).", "rev-vdW-DF2 relaxation of a slab in VASP, with the learned potential PET-MAD choosing the steps, 8 runs (72 atoms): 470 to 910 s each on 16 vCPUs (AMD EPYC, Intel Xeon).", "rev-vdW-DF2 single point on a slab in VASP, with Bader's charges by critic2, 6 runs (72 atoms): 715 to 1,263 s each on 16 vCPUs (AMD EPYC, Intel Xeon).", "RPBE, BEEF-vdW and r²SCAN+rVV10 single points on a slab in VASP, 5 runs (72 atoms): 3,798 to 5,352 s each on 16 vCPUs (AMD EPYC, Intel Xeon).", "rev-vdW-DF2 test for spin in VASP, 5 runs (72 atoms): 1,034 to 2,922 s each on 16 vCPUs (AMD EPYC, Intel Xeon)."]}